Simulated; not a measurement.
{"formula": "Sr3Cr2HfO9", "space_group": "C2", "property": "infrared spectrum", "method": {"name": "r²SCAN+U (U = 1 eV on Cr), from the harmonic vibrations at Γ and the Born charges, with those charges from Berry phases, and with the electronic permittivity in HSE06", "program": "dft", "known_error": "In our tests of r²SCAN on 200 measured infrared and Raman lines of 41 crystals, half of the frequencies were within 1.6% and nine in ten within 7%, soft ones worst, but no intensity was compared with a measurement; none of those tests was on a magnet."}, "notes": ["In our tests HSE06's electronic permittivity was 5% below the measured one in MnO, and 7 to 25% below PBEsol+U's in four oxides.", "By symmetry, the optical modes are 20A + 22B, seen in both Raman and infrared spectra.", "Only a few kinds of bond are examined in naming a mode's motion, so it may also stretch others.", "The magnetic order has less symmetry than the atoms, and the modes are averaged over its domains, so any splitting that it causes is left out.", "The lines are at their harmonic, transverse frequencies. Stability away from Γ wasn't calculated. Intensities are areas, averaged over directions and for a mole of the formula as it's written. A relative one has the largest as 100. Brackets give the direction of the field that is absorbed. Only the main shares of the kinetic energy are given.", "The values leave out spin–orbit coupling.", "The remaining notes are on the crystal's structure and ground state.", "r²SCAN+U can choose the wrong magnetic order, or give one to a crystal that really has none.", "With a U, an order of the d orbitals can distort a crystal far more than it really does."], "caution": "Some of these results are doubtful; see the notes after them.", "structure": {"cell": {"a": 9.531, "b": 5.564, "c": 6.796, "beta": 90.85}, "sites": [["Sr", "2a", 0, 0, 0], ["Sr", "4c", 0.1678, 0.4987, 0.676], ["Cr", "4c", 0.1651, 0.4965, 0.159], ["Hf", "2b", 0, 0.9991, 0.5], ["O", "2a", 0, 0.5066, 0], ["O", "4c", 0.0831, 0.2533, 0.3213], ["O", "4c", 0.0843, 0.7372, 0.3237], ["O", "4c", 0.1772, 0.0004, 0.6743], ["O", "4c", 0.2483, 0.2617, 0.0014]], "relaxed_in": "r²SCAN+U (U = 1 eV on Cr)", "starting_structure": "a calculated one from the Alexandria database"}, "values": {"infrared_active_lines": 42, "strongest_line_cm-1": 212, "its_intensity_km_per_mol": 2882, "total_intensity_km_per_mol": 24768, "highest_polar_longitudinal_frequency_cm-1": 850, "lines": [{"frequency_cm-1": 104, "symmetry": "B (⊥ b)", "relative_intensity": 15, "raman_active": true, "kinetic_energy": "O 47%, Sr 44%"}, {"frequency_cm-1": 109, "symmetry": "A (∥ b)", "relative_intensity": 2, "raman_active": true, "kinetic_energy": "Sr 95%"}, {"frequency_cm-1": 113, "symmetry": "B (⊥ b)", "relative_intensity": 0, "raman_active": true, "kinetic_energy": "Sr 71%, O 18%"}, {"frequency_cm-1": 115, "symmetry": "A (∥ b)", "relative_intensity": 2, "raman_active": true, "kinetic_energy": "O 48%, Sr 44%"}, {"frequency_cm-1": 119, "symmetry": "B (⊥ b)", "relative_intensity": 5, "raman_active": true, "kinetic_energy": "Sr 80%"}, {"frequency_cm-1": 120, "symmetry": "A (∥ b)", "relative_intensity": 0, "raman_active": true, "kinetic_energy": "O 59%, Sr 37%"}, {"frequency_cm-1": 122, "symmetry": "A (∥ b)", "relative_intensity": 0, "raman_active": true, "kinetic_energy": "Sr 70%, O 24%"}, {"frequency_cm-1": 123, "symmetry": "B (⊥ b)", "relative_intensity": 5, "raman_active": true, "kinetic_energy": "Sr 52%, O 45%"}, {"frequency_cm-1": 130, "symmetry": "A (∥ b)", "relative_intensity": 11, "raman_active": true, "kinetic_energy": "O 48%, Sr 45%"}, {"frequency_cm-1": 135, "symmetry": "B (⊥ b)", "relative_intensity": 1, "raman_active": true, "kinetic_energy": "O 56%, Sr 35%"}, {"frequency_cm-1": 141, "symmetry": "A (∥ b)", "relative_intensity": 0, "raman_active": true, "kinetic_energy": "O 62%, Sr 33%"}, {"frequency_cm-1": 142, "symmetry": "B (⊥ b)", "relative_intensity": 16, "raman_active": true, "kinetic_energy": "Sr 48%, O 40%"}, {"frequency_cm-1": 149, "symmetry": "B (⊥ b)", "relative_intensity": 16, "raman_active": true, "kinetic_energy": "Sr 50%, O 38%"}, {"frequency_cm-1": 151, "symmetry": "A (∥ b)", "relative_intensity": 7, "raman_active": true, "kinetic_energy": "O 61%, Sr 27%"}, {"frequency_cm-1": 152, "symmetry": "B (⊥ b)", "relative_intensity": 3, "raman_active": true, "kinetic_energy": "O 70%, Sr 25%"}, {"frequency_cm-1": 212, "symmetry": "B (⊥ b)", "relative_intensity": 100, "raman_active": true, "kinetic_energy": "O 50%, Hf 46%"}, {"frequency_cm-1": 228, "symmetry": "B (⊥ b)", "relative_intensity": 57, "raman_active": true, "kinetic_energy": "Hf 50%, O 39%"}, {"frequency_cm-1": 228, "symmetry": "A (∥ b)", "relative_intensity": 58, "raman_active": true, "kinetic_energy": "Hf 47%, O 46%"}, {"frequency_cm-1": 273, "symmetry": "A (∥ b)", "relative_intensity": 0, "raman_active": true, "kinetic_energy": "O 96%"}, {"frequency_cm-1": 280, "symmetry": "A (∥ b)", "relative_intensity": 2, "raman_active": true, "kinetic_energy": "O 97%"}, {"frequency_cm-1": 283, "symmetry": "B (⊥ b)", "relative_intensity": 0, "raman_active": true, "kinetic_energy": "O 97%"}, {"frequency_cm-1": 327, "symmetry": "A (∥ b)", "relative_intensity": 2, "raman_active": true, "kinetic_energy": "Cr 63%, O 36%"}, {"frequency_cm-1": 330, "symmetry": "B (⊥ b)", "relative_intensity": 93, "raman_active": true, "kinetic_energy": "Cr 69%, O 21%", "motion": "stretches Cr–O"}, {"frequency_cm-1": 346, "symmetry": "A (∥ b)", "relative_intensity": 47, "raman_active": true, "kinetic_energy": "Cr 64%, O 33%"}, {"frequency_cm-1": 349, "symmetry": "B (⊥ b)", "relative_intensity": 81, "raman_active": true, "kinetic_energy": "Cr 60%, O 37%"}, {"frequency_cm-1": 360, "symmetry": "B (⊥ b)", "relative_intensity": 5, "raman_active": true, "kinetic_energy": "Cr 57%, O 42%"}, {"frequency_cm-1": 362, "symmetry": "A (∥ b)", "relative_intensity": 44, "raman_active": true, "kinetic_energy": "Cr 60%, O 39%"}, {"frequency_cm-1": 402, "symmetry": "B (⊥ b)", "relative_intensity": 2, "raman_active": true, "kinetic_energy": "O 89%"}, {"frequency_cm-1": 412, "symmetry": "B (⊥ b)", "relative_intensity": 0, "raman_active": true, "kinetic_energy": "O 80%, Cr 19%"}, {"frequency_cm-1": 413, "symmetry": "A (∥ b)", "relative_intensity": 0, "raman_active": true, "kinetic_energy": "O 70%, Cr 29%"}, {"frequency_cm-1": 429, "symmetry": "A (∥ b)", "relative_intensity": 1, "raman_active": true, "kinetic_energy": "O 94%"}, {"frequency_cm-1": 458, "symmetry": "B (⊥ b)", "relative_intensity": 3, "raman_active": true, "kinetic_energy": "O 90%"}, {"frequency_cm-1": 466, "symmetry": "A (∥ b)", "relative_intensity": 0, "raman_active": true, "kinetic_energy": "O 78%, Cr 21%"}, {"frequency_cm-1": 525, "symmetry": "B (⊥ b)", "relative_intensity": 11, "raman_active": true, "kinetic_energy": "O 96%", "motion": "stretches Cr–O"}, {"frequency_cm-1": 539, "symmetry": "A (∥ b)", "relative_intensity": 36, "raman_active": true, "kinetic_energy": "O 93%", "motion": "stretches Cr–O"}, {"frequency_cm-1": 552, "symmetry": "B (⊥ b)", "relative_intensity": 74, "raman_active": true, "kinetic_energy": "O 98%", "motion": "stretches Cr–O"}, {"frequency_cm-1": 568, "symmetry": "A (∥ b)", "relative_intensity": 35, "raman_active": true, "kinetic_energy": "O 99%", "motion": "stretches Cr–O"}, {"frequency_cm-1": 577, "symmetry": "B (⊥ b)", "relative_intensity": 79, "raman_active": true, "kinetic_energy": "O 99%", "motion": "stretches Cr–O"}, {"frequency_cm-1": 631, "symmetry": "A (∥ b)", "relative_intensity": 10, "raman_active": true, "kinetic_energy": "O 98%", "motion": "stretches Cr–O"}, {"frequency_cm-1": 637, "symmetry": "B (⊥ b)", "relative_intensity": 11, "raman_active": true, "kinetic_energy": "O 98%", "motion": "stretches Cr–O"}, {"frequency_cm-1": 734, "symmetry": "B (⊥ b)", "relative_intensity": 23, "raman_active": true, "kinetic_energy": "O 99%", "motion": "stretches Cr–O"}, {"frequency_cm-1": 850, "symmetry": "A (∥ b)", "relative_intensity": 0, "raman_active": true, "kinetic_energy": "O 96%", "motion": "stretches Cr–O"}]}, "ground_state": {"method": "r²SCAN+U", "program": "dft", "energy_above_hull_meV_per_atom": 33, "magnetic_order": "antiferromagnetic"}, "notes_on_the_results": {"notes": ["The second strongest line, at 330 cm⁻¹, is 93% as strong as the strongest, so a small error could make them change places.", "The Born charges, as means over directions and each element's atoms, are 2.54 for Sr, 5.98 for Cr, 6.98 for Hf and −2.95 for O. A line's dipole needn't follow from the mean Born charges, since their principal values run from 4.75 to 6.87 for Cr and from −6.23 to −1.53 for O.", "The remaining notes are on the crystal's structure and ground state.", "The crystal's relaxation began in space group P-3m1 with 15 atoms in the primitive cell, and didn't keep that symmetry.", "In our tests on oxides of tetravalent or pentavalent Cr, so narrow a gap in r²SCAN with a U was typically a quarter of HSE06's. So it may be several times too narrow, though the only one that we could set against measurement was too wide."]}, "run_times": {"this_property": ["r²SCAN+U finite-difference Γ-point phonons with their ground state (30 atoms, 120 k-points, spin-polarised): 2.3 h on 16 vCPUs (AMD EPYC).", "r²SCAN+U single point with Berry-phase polarisation, 91 runs (30 atoms, 175 k-points, spin-polarised): 80 s to 5.0 min each on 16 vCPUs, summing to 3.8 h.", "HSE06 single point (30 atoms, 24 k-points, spin-polarised): 40 min on 16 vCPUs (AMD EPYC).", "HSE06 DFPT permittivity and Born charges with their ground state (30 atoms, 24 k-points, further k-points of its own for the field's response, spin-polarised): 58 min on 32 vCPUs (Intel Xeon).", "Together these used 138 vCPU-hours."]}}